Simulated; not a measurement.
{"formula": "La3Nb2N6", "space_group": "I4/mmm", "property": "surface energy and work function", "of": {"face": "(1 0 3)", "termination": "La, with 2 N at 0.73 Å beneath it as cut"}, "method": {"name": "r²SCAN on a slab", "program": "dft", "known_error": "In our r²SCAN tests, work functions were 0.2 eV too low on average and up to 0.7 (37 faces of 16 crystals), and five elements' mean surface energies within 21% of measurement; compounds' are untested."}, "notes": ["The surface stress is rough: in our test on one face of a metal, it went from 0.8 to 1.9 N/m with the mesh and the thickness.", "The cut breaks 25.0 La–N (2.67 to 2.91 Å), 16.7 La–Nb (3.28 to 3.54 Å), 8.3 La–La (3.62 to 4.04 Å) and 4.2 Nb–N (2.07 Å) bonds per nm², for the two new faces together.", "The slab is bare and stoichiometric. A learned potential (PET-OMat) chose its cut and starting positions, from which r²SCAN relaxed it. A reconstruction may have been missed, and no other thickness was tried."], "structure": {"cell": {"a": 4.077, "c": 20.146}, "sites": [["La", "2a", 0, 0, 0], ["La", "4e", 0, 0, 0.1798], ["Nb", "4e", 0, 0, 0.3982], ["N", "4e", 0, 0, 0.3019], ["N", "8g", 0, 0.5, 0.0853]], "relaxed_in": "r²SCAN", "starting_structure": "a measured one from the Crystallography Open Database", "slab": {"atoms": 33, "thickness_A": 10.5, "surface_cell": {"a": 4.08, "b": 11.96, "gamma": 99.8}}}, "values": {"surface_energy_J_per_m2": 1.35, "work_function_eV": 2.72, "tensile_surface_stress_averaged_over_directions_N_per_m": 2.1, "outer_atoms_move_out_from_slab_middle_A": {"La": -0.18}}, "ground_state": {"method": "r²SCAN", "program": "dft", "energy_above_hull_meV_per_atom": 0, "magnetic_order": "none"}, "run_times": {"this_property": ["The learned potential PET-OMat, first guess at the structure, which DFT may not use (11 atoms): 8 s on 4 vCPUs (Intel Xeon).", "The learned potential PET-OMat, screening and relaxations of candidate slabs, 3 runs (at most 112 atoms): from 44 s (1 face) to 4.2 min (13 faces) on 16 vCPUs (AMD EPYC), summing to 6.0 min.", "r²SCAN relaxation in a fixed cell, 3 runs (cell with vacuum): from 60 s (33 atoms, 36 k-points, 7 steps) to 1.7 min (33 atoms, 36 k-points, 10 steps) on 16 vCPUs (AMD EPYC), summing to 3.7 min.", "r²SCAN single point, 6 runs: from 48 s (11 atoms, 1,428 k-points) to 78 s (33 atoms, 84 k-points, cell with vacuum) on 16 vCPUs (AMD EPYC), summing to 6.2 min.", "Together these used 4.3 vCPU-hours.", "These runs were for 3 cuts of its faces together."]}}